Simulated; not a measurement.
{"formula": "GaV4S8", "space_group": "F-43m", "property": "the elastic constants, and the bulk, shear and Young's moduli", "method": {"name": "small strains, starting from the crystal as relaxed in AM05", "program": "VASP 6.6.1", "run_in": "AM05", "as_run": ["VASP strained the relaxed crystal, in AM05."], "in_general": "The cell is strained slightly along each independent direction, its atoms are relaxed, and the elastic constants are read from the stresses, in the ground state's own method and magnetic order. The moduli are Hill's means for a dense polycrystal at 0 K. They say how a perfect crystal gives at first, and nothing of when it yields or breaks. Our DFT code, VASP or ABINIT gives the forces and stresses, and our own scripts fit the constants to them. Outside our DFT code they also relax the atoms, and they correct VASP's stress for its cutoff.", "caveats": ["The ground state's runs didn't search the filling of the open d or f shell, so a state of lower energy, perhaps with a gap, may have been missed."]}, "notes": ["VASP strained the relaxed crystal, in AM05."], "caution": "Some of these results are doubtful; see the notes after them.", "structure": {"cell": {"a": 9.521}, "sites": [["Ga", "4a", 0, 0, 0], ["V", "16e", 0.3962, 0.3962, 0.3962], ["S", "16e", 0.1376, 0.1376, 0.1376], ["S", "16e", 0.63, 0.63, 0.63]], "relaxed_in": "AM05", "starting_structure": "a measured one from the Crystallography Open Database"}, "values": {"bulk_modulus_in_GPa": null, "shear_modulus_in_GPa": null, "Young's_modulus_in_GPa": null}, "notes_on_the_results": {"notes": ["Stiffness: no reliable result. A strained cell lies 0.5 meV per atom lower than it would if its stress were linear in the strain, so the stresses give no reliable elastic constants. That can happen where a strain lets an open shell's orbitals or spins settle into another state, or where the crystal is near an instability.", "A linear fit to the stresses all the same gives, in GPa, C₁₁ = 141, C₁₂ = 56.6, C₄₄ = 44.9 (atoms relaxed under strains of about 2%). Hill's mean of those gives a bulk modulus of 84.6 GPa and a shear modulus of 43.7 GPa. These numbers may be far off, and don't count as results."]}, "run_times": {"this_calculation": ["The learned potential PET-OMat, finite-difference Hessian to precondition DFT's relaxation, 4 runs (13 atoms): 12 to 15 s each on 4 vCPUs (AMD EPYC), summing to 56 s.", "VASP, AM05 relaxation in a fixed cell for the elastic constants, 4 runs (13 atoms, 9×9×9 k-mesh, spin-polarised): from 5.1 min (2 steps) to 37 min (5 steps) on 16 vCPUs (AMD EPYC), summing to 81 min.", "Together these used 22 vCPU-hours."]}}